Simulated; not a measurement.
{"material": "amorphous La₀.₇Al₀.₃O₁.₅ on SiGe", "family": "amorphous insulators on silicon, germanium and other cubic channels", "design": {"channel": "SiGe", "host": "La", "guest": "Al", "share": 0.3, "nitrogen": 0}, "what": "one cell of amorphous La₀.₇Al₀.₃O₁.₅", "formula": "Al12La28O60", "method": "Quenched from the melt with the learned potential PET-MAD, which also gave the vibrations, and relaxed with its cell in r²SCAN (our DFT code). The gap with vibrations is from one snapshot, so its difference from the gap at rest is noisy. A gap is at Γ. It passes over one filled level for every 20 anions, and up to as many empty ones that are spread over fewer than ten atoms. The optical permittivity is from r²SCAN in VASP.", "check_against_measurements": {"summary": "This method failed its check, against internal photoemission from one group on 12 channels and photoemission from seven groups on silicon. Between channels, a change in the insulator's conduction edge over the channel's valence edge was 0.68 eV off (root mean square), where 0.5 was allowed and predicting no change gives 0.70. A change of insulator was 0.69 eV off for electrons, against 0.64, and 0.87 for holes, against 0.92. Without silica, both were about twice as far off as predicting no change. Against internal photoemission, the conduction edges of insulators other than silica lay 0.5 eV too low on silicon, on average, and 0.5 eV too high on germanium. Barriers for holes were 0.7 eV too high on average, and Al₂O₃'s and HfO₂'s on silicon 0.9 to 2.3 eV too high. Nine of the alloy channels weren't compared, SiGe among them. The channel's gap, which the barrier for electrons subtracts, is unchecked, as are the density, the permittivity and the bonds.", "properties": {}}, "caveats": ["By our own rule, a cell is partly crystallised if its cations' strongest Bragg peak is over half a perfect crystal's. Glassy ones have 0.15 to 0.4 of it, and some lie between.", "The hybrid's gaps of these glasses can miss those of real films by about 2 eV either way. Silica's is 9.9 eV against a measured 8.9 (Afanas'ev and Stesmans, 2000)."], "quench_ps": 14.1, "partly_crystallised": false, "density_g_cm3": 5.325, "optical_permittivity_zz": 3.733, "gap_ev": {"r2scan": 3.914, "hse06": 4.902, "dielectric_dependent_pbe0": 5.795, "dielectric_dependent_pbe0_with_vibrations": 5.449}, "cations": {"Al": {"anions_around": 4.0, "median_bond_angstrom": 1.758}, "La": {"anions_around": 6.464, "median_bond_angstrom": 2.479}}, "largest_force_left_ev_angstrom": 0.036, "structure_from_learned_potential": {"lattice_angstrom": [[11.695, 0.0, 0.0], [0.0, 11.695, 0.0], [0.0, 0.0, 11.695]], "sites_fractional": [["O", 0.246, 0.1941, 0.5123], ["La", 0.9805, 0.6652, 0.929], ["O", 0.5575, 0.2528, 0.8392], ["O", 0.6125, 0.4584, 0.4655], ["La", 0.5403, 0.3583, 0.2862], ["La", 0.1757, 0.7358, 0.3679], ["O", 0.3034, 0.8115, 0.6559], ["La", 0.8931, 0.7209, 0.2359], ["O", 0.5643, 0.8326, 0.2949], ["O", 0.7003, 0.2455, 0.383], ["Al", 0.7169, 0.5391, 0.3878], ["O", 0.8277, 0.1459, 0.0777], ["La", 0.5573, 0.7392, 0.5024], ["O", 0.7662, 0.0575, 0.8539], ["O", 0.3587, 0.3879, 0.3969], ["Al", 0.7198, 0.7576, 0.0171], ["Al", 0.7788, 0.7723, 0.7529], ["La", 0.1566, 0.2257, 0.6973], ["O", 0.0398, 0.8569, 0.9435], ["La", 0.903, 0.0655, 0.7002], ["O", 0.8874, 0.4108, 0.126], ["O", 0.2249, 0.0543, 0.1814], ["La", 0.3823, 0.4303, 0.9592], ["Al", 0.4007, 0.9381, 0.9807], ["O", 0.7844, 0.8131, 0.896], ["O", 0.4361, 0.0729, 0.0426], ["O", 0.9456, 0.2637, 0.6728], ["O", 0.0549, 0.1426, 0.8798], ["O", 0.7527, 0.6692, 0.4534], ["La", 0.7842, 0.3169, 0.5477], ["La", 0.8866, 0.9775, 0.9988], ["O", 0.2917, 0.8975, 0.3754], ["Al", 0.6754, 0.915, 0.2369], ["O", 0.7856, 0.9344, 0.338], ["O", 0.6118, 0.0495, 0.2165], ["O", 0.4427, 0.3246, 0.6148], ["O", 0.3167, 0.2619, 0.8319], ["O", 0.0523, 0.3692, 0.3389], ["O", 0.2285, 0.5915, 0.4843], ["La", 0.412, 0.9979, 0.2431], ["La", 0.9399, 0.2849, 0.9702], ["Al", 0.5381, 0.4509, 0.5979], ["Al", 0.4381, 0.2327, 0.7476], ["O", 0.0042, 0.6129, 0.3577], ["O", 0.5926, 0.6859, 0.0193], ["O", 0.8458, 0.6386, 0.7466], ["La", 0.2541, 0.59, 0.6826], ["O", 0.7411, 0.8689, 0.1127], ["La", 0.1375, 0.1861, 0.3145], ["La", 0.1583, 0.8758, 0.7753], ["O", 0.0625, 0.6863, 0.1255], ["O", 0.2561, 0.3499, 0.0814], ["O", 0.7781, 0.3697, 0.8888], ["O", 0.8231, 0.6562, 0.0595], ["O", 0.9665, 0.1042, 0.3567], ["O", 0.1198, 0.0233, 0.6566], ["O", 0.6381, 0.7823, 0.7008], ["La", 0.3256, 0.9827, 0.5554], ["Al", 0.9745, 0.4756, 0.4083], ["O", 0.0795, 0.6841, 0.7317], ["O", 0.5284, 0.9348, 0.541], ["O", 0.4989, 0.8911, 0.8798], ["Al", 0.3737, 0.2663, 0.4856], ["O", 0.0603, 0.2388, 0.1339], ["O", 0.6584, 0.4019, 0.676], ["La", 0.5998, 0.9881, 0.7357], ["O", 0.4771, 0.5795, 0.6405], ["Al", 0.3235, 0.5326, 0.3827], ["La", 0.8517, 0.2614, 0.2442], ["O", 0.2605, 0.5828, 0.2526], ["La", 0.509, 0.6827, 0.8305], ["O", 0.5705, 0.4868, 0.8863], ["O", 0.4836, 0.4745, 0.1274], ["O", 0.1498, 0.4213, 0.7049], ["La", 0.1616, 0.867, 0.1001], ["O", 0.4447, 0.6232, 0.3831], ["O", 0.3352, 0.6024, 0.8738], ["La", 0.4714, 0.6682, 0.1892], ["O", 0.6556, 0.3007, 0.1382], ["La", 0.1052, 0.4637, 0.15], ["O", 0.4327, 0.0952, 0.6928], ["O", 0.3757, 0.8469, 0.1044], ["O", 0.9478, 0.4982, 0.5537], ["O", 0.9972, 0.8429, 0.4093], ["O", 0.2573, 0.9548, 0.9364], ["La", 0.93, 0.7089, 0.5581], ["La", 0.639, 0.0694, 0.436], ["La", 0.6996, 0.4875, 0.0611], ["Al", 0.9366, 0.9599, 0.3309], ["O", 0.8621, 0.8668, 0.6697], ["Al", 0.6462, 0.3756, 0.8212], ["O", 0.7362, 0.1193, 0.6007], ["O", 0.0362, 0.4752, 0.9423], ["O", 0.977, 0.9138, 0.189], ["O", 0.8301, 0.4392, 0.3763], ["La", 0.6304, 0.1461, 0.0255], ["La", 0.964, 0.4607, 0.7412], ["O", 0.4541, 0.17, 0.3988], ["La", 0.2216, 0.1643, 0.0094], ["O", 0.6624, 0.5591, 0.2515]]}, "structure_after_r2scan": {"lattice_angstrom": [[11.816, -0.168, -0.258], [-0.168, 11.409, -0.076], [-0.258, -0.076, 11.976]], "sites_fractional": [["O", 0.249, 0.1935, 0.4977], ["La", 0.9425, 0.6469, 0.9718], ["O", 0.5612, 0.23, 0.8254], ["O", 0.622, 0.4572, 0.4743], ["La", 0.5433, 0.3476, 0.2815], ["La", 0.1827, 0.7447, 0.4002], ["O", 0.2527, 0.8108, 0.5848], ["La", 0.8948, 0.7184, 0.2642], ["O", 0.5645, 0.8359, 0.2833], ["O", 0.7112, 0.2481, 0.3903], ["Al", 0.7179, 0.5334, 0.3879], ["O", 0.8285, 0.148, 0.0821], ["La", 0.5725, 0.7372, 0.4969], ["O", 0.7575, 0.0494, 0.8612], ["O", 0.3656, 0.3806, 0.3808], ["Al", 0.7029, 0.7715, 0.0307], ["Al", 0.7981, 0.7761, 0.7671], ["La", 0.1672, 0.239, 0.671], ["O", 0.0359, 0.8271, 0.9498], ["La", 0.9034, 0.0789, 0.7248], ["O", 0.8857, 0.4294, 0.1204], ["O", 0.2222, 0.057, 0.1626], ["La", 0.3663, 0.4393, 0.9416], ["Al", 0.3936, 0.9251, 0.9697], ["O", 0.7767, 0.7929, 0.9096], ["O", 0.4368, 0.0631, 0.0341], ["O", 0.964, 0.2761, 0.6967], ["O", 0.0184, 0.1072, 0.9132], ["O", 0.7595, 0.6721, 0.4436], ["La", 0.793, 0.3269, 0.5575], ["La", 0.8932, 0.977, 0.0062], ["O", 0.2854, 0.9104, 0.3523], ["Al", 0.6702, 0.9286, 0.2305], ["O", 0.7856, 0.9362, 0.3282], ["O", 0.6062, 0.066, 0.2283], ["O", 0.443, 0.3259, 0.6103], ["O", 0.3192, 0.2584, 0.8216], ["O", 0.0538, 0.3727, 0.3408], ["O", 0.2383, 0.5675, 0.4773], ["La", 0.4119, 0.9983, 0.2277], ["La", 0.9332, 0.2916, 0.9738], ["Al", 0.5474, 0.4507, 0.5996], ["Al", 0.436, 0.2287, 0.741], ["O", 0.0125, 0.6215, 0.3873], ["O", 0.5824, 0.6843, 0.0227], ["O", 0.8557, 0.6362, 0.7562], ["La", 0.2747, 0.6068, 0.6636], ["O", 0.7067, 0.9093, 0.0925], ["La", 0.1376, 0.1831, 0.3019], ["La", 0.1279, 0.8721, 0.7735], ["O", 0.0497, 0.6738, 0.142], ["O", 0.247, 0.3468, 0.0568], ["O", 0.7596, 0.3568, 0.911], ["O", 0.7984, 0.6773, 0.0977], ["O", 0.9672, 0.1136, 0.3522], ["O", 0.106, 0.0448, 0.6835], ["O", 0.6659, 0.7952, 0.696], ["La", 0.3318, 0.9879, 0.5359], ["Al", 0.9823, 0.4758, 0.417], ["O", 0.0861, 0.6762, 0.6963], ["O", 0.5267, 0.9298, 0.5396], ["O", 0.4906, 0.8853, 0.8688], ["Al", 0.3791, 0.2661, 0.4772], ["O", 0.055, 0.249, 0.1389], ["O", 0.6618, 0.3989, 0.6833], ["La", 0.5966, 0.9961, 0.7368], ["O", 0.4934, 0.5873, 0.6339], ["Al", 0.3289, 0.5291, 0.3744], ["La", 0.8528, 0.2714, 0.2446], ["O", 0.2663, 0.5837, 0.2482], ["La", 0.5355, 0.6792, 0.8258], ["O", 0.5601, 0.4731, 0.8806], ["O", 0.4754, 0.4675, 0.1157], ["O", 0.1832, 0.4361, 0.7144], ["La", 0.1602, 0.852, 0.1026], ["O", 0.4478, 0.6267, 0.3834], ["O", 0.3548, 0.6207, 0.8514], ["La", 0.4641, 0.6636, 0.1876], ["O", 0.656, 0.2982, 0.1409], ["La", 0.1127, 0.4622, 0.1552], ["O", 0.4224, 0.0901, 0.6835], ["O", 0.369, 0.8369, 0.094], ["O", 0.949, 0.4846, 0.5584], ["O", 0.9908, 0.8535, 0.4192], ["O", 0.2495, 0.9423, 0.9261], ["La", 0.931, 0.7117, 0.5655], ["La", 0.6443, 0.0701, 0.4386], ["La", 0.6827, 0.4847, 0.0645], ["Al", 0.9354, 0.9655, 0.3311], ["O", 0.9063, 0.8672, 0.7114], ["Al", 0.6417, 0.3634, 0.8224], ["O", 0.741, 0.1234, 0.6073], ["O", 0.0409, 0.4769, 0.9481], ["O", 0.9765, 0.9106, 0.1967], ["O", 0.8373, 0.4475, 0.3731], ["La", 0.6354, 0.1345, 0.0238], ["La", 0.004, 0.486, 0.7468], ["O", 0.4582, 0.162, 0.4047], ["La", 0.2149, 0.1554, 0.9956], ["O", 0.6476, 0.5374, 0.2586]]}, "run_times": ["r²SCAN and HSE06 on the channel's crystal in our DFT code (8 atoms): 40 s on 16 vCPUs (AMD EPYC).", "melt, quench and vibrations of the glass with PET-MAD, 6 runs (100 atoms): 1,392 to 1,941 s each on 4 vCPUs (AMD EPYC).", "r²SCAN relaxation of the glass in our DFT code, 6 runs (100 atoms): 110 to 1,092 s each on 16 vCPUs (AMD EPYC, Intel Xeon).", "levels of the glass in our DFT code, once with HSE06 and twice with dielectric-dependent PBE0, 6 runs (100 atoms): 223 to 820 s each on 16 vCPUs (AMD EPYC, Intel Xeon).", "melt and quench of the insulator on the channel with PET-MAD, 10 runs (219 atoms): 545 to 1,950 s each on 16 vCPUs (AMD EPYC, Intel Xeon).", "r²SCAN relaxation of the stack in our DFT code, 10 runs (219 atoms): 144 to 429 s each on 16 vCPUs (AMD EPYC, Intel Xeon)."]}